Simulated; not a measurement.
{"conductor": "CoSi2 (fluorite)", "space_group": "Fm-3m (225)", "shape": "a free-standing (111) film with both faces ending in Si that, as cut, lies 1.53 Å above the next layer, of Si", "atoms_in_the_bare_cut's_repeat": "Co5Si12", "nominal_thickness_nm_at_r²SCAN's_lattice": 1.74, "series": ["The (111) films of CoSi2 (fluorite) with both faces ending in Si that, as cut, lies 1.53 Å above the next layer, of Si", "Conductors' bare films of about 1.8 nm in thickness"], "about": "The ballistic conductance counts the channels that are open along the current, with the atoms at rest. It's the most that this perfect periodic structure could pass, with ideal contacts, and isn't a resistivity: a real line conducts far less once it's longer than a mean free path, and roughness can scatter its surface's states most.", "method": "Plane-wave PAW DFT in VASP, in r²SCAN, PBEsol and RPBE, at 450 eV, with the datasets Si and Co, about 15 Å of vacuum and no dipole correction. The structure is r²SCAN's, and in PBEsol and RPBE it's scaled evenly to that method's own bulk volume, without being relaxed again. The self-consistent run, which gives the work function, has a Gaussian smearing of 0.06 eV, and k-points that span 60 Å or more. In its fixed potential we took the bands and their slopes at 709 k-points in r²SCAN, on a mesh that is 3 times as fine near the Fermi level. Our own script then continued each level linearly across its cell of that mesh, found the chemical potential at 300 K, and averaged the number of open channels over the electrons' energies. The bulk's values are calculated likewise, along the same direction. The nominal thickness is that of a layer that holds the conductor's atoms at the bulk's mean volume for an atom. The excess energy is at 0 K, over as much of the bulk crystal as its atoms make, with the rest as diamond Si. That is a lower bound, as the conductor may form a richer compound before it can stand beside that element. 1 fΩ m² is 10⁻¹⁵ Ω m², and one quantum is 77.5 µS.", "structure_found_by": "It's a flat cut through the crystal. It keeps r²SCAN's bulk lattice along its plane, in the shortest repeat. PBEsol relaxed all its atoms, both as cut and from a shaken start with no symmetry. The shaken one ended no lower, to within 6 meV, so r²SCAN then relaxed the other. Longer repeats and other packings weren't searched, so it needn't be the lowest form, and a real film might reconstruct or break up. r²SCAN's relaxation has 0.1 eV of smearing, and k-points that span 40 Å or more. With those it also tried a start with parallel moments and one with mixed signs. No moment of 0.1 μB stayed that lowers the cell by 3 meV, so the final runs start with no spin.", "tests": "Our sums gave free electrons' exact conductance within 1% in one, two and three dimensions, but they can miscount at a node or a small gap, usually upwards, unless the mesh there is very fine. Several metals' bulk conductances are within about 1% of those that a second code, our DFT code, gave by another method, and CoSi's and CuAl2's within 3%. A finer mesh moved most tested bulks' by at most about 1%. In seven films, of Cu, Ru, Mo, NiAl, MoP, CoSi and NbAs, a cutoff of 600 eV, 5 Å more vacuum, denser k-points or a finer mesh for the bands moved r²SCAN's conductance by at most 1.1%, its excess energy by 0.4% and its work function by 0.03 eV (0.7%). ", "lab_check": "The conductance hasn't been checked against measurements. The work functions missed our check, on 24 clean faces of ten elements, in films of 1.5 nm or more, against Derry, Kern and Worth's recommended values (as arXiv:1902.07811 quotes them). On average r²SCAN's were 0.28 eV (5.9%) off, PBEsol's 0.20 eV (4.2%) and RPBE's 0.41 eV (8.7%), mostly too low, where our mark was 5%. Their changes between faces were 38 to 43% off, against a mark of 35%, though about 89% had the right sign.", "results": {"r²SCAN": {"ballistic_conductance_along": {"[10-1]": {"in_quanta_of_2e2_over_h_per_nm_of_width": 16.0, "per_area_of_the_cross_section_per_fOhm_m2": 0.713, "the_bulk's_per_fOhm_m2": 0.799, "over_the_bulk's": 0.893, "quanta_with_the_chemical_potential_shifted_by_eV": {"-0.2": 17.8, "-0.1": 16.7, "+0.1": 15.7, "+0.2": 15.3}, "conductivity_over_the_bulk's_if_all_states_had_one_lifetime": 0.765}, "[1-21]": {"in_quanta_of_2e2_over_h_per_nm_of_width": 16.1, "per_area_of_the_cross_section_per_fOhm_m2": 0.718, "the_bulk's_per_fOhm_m2": 0.812, "over_the_bulk's": 0.884, "quanta_with_the_chemical_potential_shifted_by_eV": {"-0.2": 18.0, "-0.1": 16.8, "+0.1": 15.8, "+0.2": 15.4}, "conductivity_over_the_bulk's_if_all_states_had_one_lifetime": 0.765}}, "density_of_states_at_the_chemical_potential_per_eV_and_atom_of_the_conductor": 0.321, "the_bulk's_density_of_states": 0.32, "work_function_eV": 5.75, "excess_energy_eV_per_atom": 0.184, "excess_energy_per_nominal_surface_J_m2": 2.05}, "PBEsol": {"lengths_scaled_by": 0.9999, "ballistic_conductance_along": {"[10-1]": {"in_quanta_of_2e2_over_h_per_nm_of_width": 16.8, "per_area_of_the_cross_section_per_fOhm_m2": 0.749, "the_bulk's_per_fOhm_m2": 0.804, "over_the_bulk's": 0.932, "quanta_with_the_chemical_potential_shifted_by_eV": {"-0.2": 18.0, "-0.1": 17.0, "+0.1": 16.3, "+0.2": 15.7}, "conductivity_over_the_bulk's_if_all_states_had_one_lifetime": 0.782}, "[1-21]": {"in_quanta_of_2e2_over_h_per_nm_of_width": 17.0, "per_area_of_the_cross_section_per_fOhm_m2": 0.757, "the_bulk's_per_fOhm_m2": 0.819, "over_the_bulk's": 0.924, "quanta_with_the_chemical_potential_shifted_by_eV": {"-0.2": 18.2, "-0.1": 17.2, "+0.1": 16.5, "+0.2": 15.9}, "conductivity_over_the_bulk's_if_all_states_had_one_lifetime": 0.782}}, "density_of_states_at_the_chemical_potential_per_eV_and_atom_of_the_conductor": 0.354, "the_bulk's_density_of_states": 0.337, "work_function_eV": 5.62, "excess_energy_eV_per_atom": 0.172, "excess_energy_per_nominal_surface_J_m2": 1.92}, "RPBE": {"lengths_scaled_by": 1.0134, "ballistic_conductance_along": {"[10-1]": {"in_quanta_of_2e2_over_h_per_nm_of_width": 16.0, "per_area_of_the_cross_section_per_fOhm_m2": 0.706, "the_bulk's_per_fOhm_m2": 0.783, "over_the_bulk's": 0.901, "quanta_with_the_chemical_potential_shifted_by_eV": {"-0.2": 17.8, "-0.1": 16.6, "+0.1": 15.7, "+0.2": 15.2}, "conductivity_over_the_bulk's_if_all_states_had_one_lifetime": 0.766}, "[1-21]": {"in_quanta_of_2e2_over_h_per_nm_of_width": 16.2, "per_area_of_the_cross_section_per_fOhm_m2": 0.714, "the_bulk's_per_fOhm_m2": 0.798, "over_the_bulk's": 0.895, "quanta_with_the_chemical_potential_shifted_by_eV": {"-0.2": 18.0, "-0.1": 16.8, "+0.1": 15.9, "+0.2": 15.4}, "conductivity_over_the_bulk's_if_all_states_had_one_lifetime": 0.766}}, "density_of_states_at_the_chemical_potential_per_eV_and_atom_of_the_conductor": 0.358, "the_bulk's_density_of_states": 0.354, "work_function_eV": 5.45, "excess_energy_eV_per_atom": 0.153, "excess_energy_per_nominal_surface_J_m2": 1.66}}, "agreement_on_the_conductance_per_area": {"[10-1]": {"range_across_methods_as_percent_of_their_mean": 6, "it_is": "below the bulk's in every method"}, "[1-21]": {"range_across_methods_as_percent_of_their_mean": 6, "it_is": "below the bulk's in every method"}}, "inside_the_film": {"about": "In r²SCAN. The shares of the conductance along [10-1] weigh each state by its projections on the atoms' spheres, which favour d orbitals.", "layers": 17, "spacings_of_the_top_layers_in_the_bulk_and_here_A": [[1.534, 1.428], [0.767, 0.856], [0.767, 0.84]], "percent_of_the_conductance_by_layer_from_the_top": [["Si", 3.3], ["Si", 2.4], ["Co", 15.1], ["Si", 1.6], ["Si", 1.8], ["Co", 14.1], ["Si", 2.0], ["Si", 1.9], ["Co", 15.6], ["Si", 1.9], ["Si", 2.0], ["Co", 14.1], ["Si", 1.8], ["Si", 1.6], ["Co", 15.1], ["Si", 2.4], ["Si", 3.3]]}, "structure_in_r²SCAN": {"repeat_A": [[3.757, 0.0, 0.0], [1.8785, 3.2536, 0.0]], "currents'_directions": {"[10-1]": [1.0, 0.0, 0.0], "[1-21]": [0.0, -1.0, 0.0]}, "atoms_A": [["Si", 1.878, 1.085, 7.481], ["Si", 3.757, 2.169, 8.909], ["Co", 1.878, 1.085, 9.765], ["Si", 0.0, 0.0, 10.605], ["Si", 1.878, 1.085, 12.073], ["Co", 0.0, 0.0, 12.895], ["Si", 3.757, 2.169, 13.643], ["Si", 0.0, 0.0, 15.187], ["Co", 3.757, 2.169, 15.95], ["Si", 1.878, 1.085, 16.713], ["Si", 3.757, 2.169, 18.257], ["Co", 1.878, 1.085, 19.005], ["Si", 0.0, 0.0, 19.827], ["Si", 1.878, 1.085, 21.295], ["Co", 0.0, 0.0, 22.135], ["Si", 3.757, 2.169, 22.991], ["Si", 0.0, 0.0, 24.419]]}, "run_times": ["r²SCAN relaxation of a bulk crystal, in VASP, 4 runs (2 to 3 atoms): 14 to 49 s each on 16 vCPUs (AMD EPYC, Intel Xeon).", "r²SCAN bands of a bulk crystal, in VASP (3 atoms): 301 s on 32 vCPUs (AMD EPYC).", "PBEsol relaxation of a bulk crystal, in VASP, 4 runs (2 to 3 atoms): 5 to 26 s each on 16 vCPUs (AMD EPYC, Intel Xeon).", "PBEsol bands of a bulk crystal, in VASP (3 atoms): 138 s on 32 vCPUs (AMD EPYC).", "RPBE relaxation of a bulk crystal, in VASP, 4 runs (2 to 3 atoms): 9 to 20 s each on 16 vCPUs (AMD EPYC, Intel Xeon).", "RPBE bands of a bulk crystal, in VASP (3 atoms): 169 s on 32 vCPUs (AMD EPYC).", "PBEsol relaxation of a film, in VASP, 2 runs (17 atoms): 187 to 588 s each on 16 vCPUs (AMD EPYC).", "r²SCAN relaxation of a film, in VASP (17 atoms): 565 s on 16 vCPUs (AMD EPYC).", "r²SCAN single point of a film, in VASP, 2 runs (17 atoms): 797 to 836 s each on 16 vCPUs (AMD EPYC).", "r²SCAN bands of a film, in VASP (17 atoms): 8,774 s on 16 vCPUs (AMD EPYC).", "r²SCAN single point of a bulk crystal, in VASP, 2 runs (2 to 3 atoms): 27 to 129 s each on 16 vCPUs (AMD EPYC).", "PBEsol bands of a film, in VASP (17 atoms): 5,607 s on 16 vCPUs (AMD EPYC).", "PBEsol single point of a bulk crystal, in VASP, 2 runs (2 to 3 atoms): 9 to 29 s each on 16 vCPUs (AMD EPYC, Intel Xeon).", "RPBE bands of a film, in VASP (17 atoms): 1,484 s on 16 vCPUs (AMD EPYC).", "RPBE single point of a bulk crystal, in VASP, 2 runs (2 to 3 atoms): 9 to 45 s each on 16 vCPUs (AMD EPYC)."]}